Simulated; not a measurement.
{"formula": "CuGa3As2Te2", "space_group": "P-4m2", "property": "orbital make-up of the electronic states", "method": {"name": "r²SCAN+rVV10, with Löwdin's projections of the states", "program": "our DFT code", "known_error": "In our tests on 61 crystals, our DFT code and VASP agreed within 0.05 eV on a centre and 1 point on a share nine times in ten, but another choice of orbitals often changes a share by 10 to 60% of itself, and typically moves a centre by 0.1 eV, or by 0.3 for an early metal's d and 0.7 for a metal's p."}, "notes": ["Our DFT code projects the states on free atoms' orbitals, made orthogonal by Löwdin's method, and our own script averages over energy, so counts and shares are approximate.", "A shell's centre is the mean energy of the middle 80% of its filled states, over all its element's atoms, and its marks are the means around their 10% and 90% points. Its count includes its share of the bonds, so a formally empty shell has one too.", "Energies are from the valence-band top, and states are counted down to −12 eV, or −17 for Ga 4s, Ga 4p, As 4s, As 4p, Te 5s and Te 5p. A shell may have gaps between its marks, so its centre is a mean and needn't be a level. Weight in a distant band can pull a mark far out, and the centre too.", "The shares of the highest filled and the lowest empty state are means over any states that are degenerate with them. Those within 0.3 eV can differ, since a flatter band nearby can outweigh that state.", "The rest of the states lies in shells that aren't named, such as most elements' outer s, or in no orbital, as between the atoms. Most metals' empty p shells aren't projected on, so their neighbours' counts and shares take in part of that weight.", "These states are calculated without spin–orbit coupling, which would split Te 5p, and could mix or swap the make-up of the band edges.", "The remaining notes are on the crystal's structure and ground state.", "The ground state's two gaps alone don't show whether spin–orbit coupling has inverted the bands.", "r²SCAN+rVV10 puts Cu's and Ag's filled d levels too high, so such a compound's gap is typically 0.6 to 1.1 eV too narrow, and can close.", "With spin–orbit coupling a gap in r²SCAN+rVV10 is usually too narrow, unless the bands are inverted, so it needn't be nearer the real one than the gap without."], "structure": {"cell": {"a": 4.098, "c": 11.733}, "sites": [["Cu", "1a", 0, 0, 0], ["Ga", "1d", 0, 0, 0.5], ["Ga", "2f", 0.5, 0.5, 0.2653], ["As", "2g", 0, 0.5, 0.3822], ["Te", "2g", 0, 0.5, 0.8742]], "relaxed_in": "r²SCAN+rVV10", "starting_structure": "a calculated one, made by putting other elements into a structure from the Materials Project or the Crystallography Open Database and relaxing it with the learned potential PET-OMat"}, "values": {"filled_shells": {"Cu 3d": {"electrons_per_atom": 9.8, "centre_eV": -2.46, "lower_mark_eV": -3.7, "upper_mark_eV": -1.2}, "Ga 4s": {"electrons_per_atom": 1.1, "centre_eV": -7.6, "lower_mark_eV": -12.5, "upper_mark_eV": -4.2}, "Ga 4p": {"electrons_per_atom": 1.9, "centre_eV": null, "lower_mark_eV": null, "upper_mark_eV": -2.0}, "As 4s": {"electrons_per_atom": 1.5, "centre_eV": -11.67, "lower_mark_eV": -13.3, "upper_mark_eV": -7.4}, "As 4p": {"electrons_per_atom": 3.6, "centre_eV": -3.78, "lower_mark_eV": -7.1, "upper_mark_eV": -1.8}, "Te 5s": {"electrons_per_atom": 1.7, "centre_eV": -11.89, "lower_mark_eV": -12.8, "upper_mark_eV": -7.7}, "Te 5p": {"electrons_per_atom": 4.4, "centre_eV": -3.43, "lower_mark_eV": -6.1, "upper_mark_eV": -1.0}}, "shares_within_0.3_eV_of_the_valence_band_top_percent": {"Te 5p": 54, "Cu 3d": 27, "As 4p": 11, "Ga 4p": 5, "the rest": 3}, "shares_within_0.3_eV_of_the_conduction_band_bottom_percent": {"Ga 4s": 38, "Ga 4p": 15, "As 4s": 13, "Te 5p": 13, "As 4p": 8, "Te 5s": 6, "Cu 3d": 3, "the rest": 4}, "shares_of_the_highest_filled_state_percent": {"Te 5p": 53, "Cu 3d": 24, "As 4p": 18, "Ga 4p": 4, "the rest": 2}, "shares_of_the_lowest_empty_state_percent": {"Ga 4s": 46, "As 4s": 19, "Te 5p": 12, "Te 5s": 11, "Cu 3d": 2, "Ga 4p": 1, "As 4p": 1, "the rest": 8}}, "ground_state": {"method": "r²SCAN+rVV10", "program": "our DFT code", "energy_above_hull_meV_per_atom": 16, "magnetic_order": "none"}, "notes_on_the_results": {"notes": ["Part of Ga 4p lies far down, among the s bands, which pull its lower mark down to −12.1 eV, and can pull its centre too, which comes out at −5.23 eV, so neither is given as a value."]}, "run_times": {"this_property": ["Our DFT code, r²SCAN+rVV10 single point with density of states (8 atoms, 147 k-points, 980-point k-mesh for the density of states): 19 s on 16 vCPUs (AMD EPYC)."]}}